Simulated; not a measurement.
{"formula": "MgV2I6", "space_group": "C2/m", "property": "band gap", "method": {"name": "HSE06, without phonons or spin–orbit coupling, but for the values that name the coupling", "program": "dft", "known_error": "In our tests on 44 magnetic insulators of 3d metals, HSE06 missed the measured gap, mostly an edge of absorption, by 0.7 eV on average, and was usually too wide."}, "notes": ["Whether the gap is direct is judged in the zone of the magnetic cell, which is twice as large as the crystal's primitive cell and folds its bands.", "Excitations within a partly filled d shell can absorb light far below this gap.", "That is with the moments along c, and is only an estimate, since a magnet's band edges may be other states in the two methods.", "The remaining notes are on the crystal's structure and ground state.", "r²SCAN+U+rVV10 can choose the wrong magnetic order, or give one to a crystal that really has none."], "values": {"band_gap_eV": 3.73, "gap_type": "direct", "least_direct_gap_eV": 3.73, "band_gap_with_spin_orbit_eV": 3.7, "sizes_of_the_largest_moments_within_atomic_spheres_μB": {"V": 2.71}}, "structure": {"cell": {"a": 18.047, "b": 4.116, "c": 8.313, "beta": 104.12}, "sites": [["Mg", "2a", 0, 0, 0], ["V", "4i", 0.3335, 0, 0.6668], ["I", "4i", 0.1662, 0, 0.0925], ["I", "4i", 0.1699, 0, 0.5748], ["I", "4i", 0.4974, 0, 0.7512]], "relaxed_in": "r²SCAN+U+rVV10 (U = 1 eV on V)", "starting_structure": "a calculated one from the Alexandria database"}, "ground_state": {"method": "r²SCAN+U+rVV10", "program": "dft", "energy_above_hull_meV_per_atom": 0, "band_gap_eV": 2.79, "band_gap_with_spin_orbit_eV": 2.76, "magnetic_order": "antiferromagnetic"}, "notes_on_the_results": {"notes": ["The gap with spin–orbit coupling is HSE06's, less the 0.03 eV that the coupling takes from the gap in r²SCAN+U+rVV10 on this structure."]}, "run_times": {"this_property": ["HSE06 single point with band energies (18 atoms, 15 k-points, bands at 9 k-points, spin-polarised): 80 s on 32 vCPUs (Intel Xeon)."]}}